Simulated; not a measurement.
{"formula": "MnSn2S4", "space_group": "Cmmm", "property": "plasma frequency and Fermi velocity", "method": {"name": "r²SCAN", "program": "The DFT code and BoltzTraP2 26.3.1", "known_error": "In our tests on 28 metals, its plasma frequencies missed the measured ones by 13% in the median and were mostly too high, most of all in the magnets Fe and FeSn, at 1.7 and 2.6 times the measured."}, "notes": ["BoltzTraP2 interpolated the bands from 2016 irreducible k-points. The sums over the Fermi surface are at 300 K, without spin–orbit coupling. The plasma frequency is Drude's, unscreened. All electrons are taken to have one mean free path λ, which isn't calculated. Correlations that make electrons heavier are left out.", "These are the figures of the magnetic order that is given, and can change much with that order.", "The remaining notes are on the crystal's structure and ground state.", "Without a U, r²SCAN can turn an insulating sulfide or selenide with moments into a metal, as r²SCAN did GaV₄S₈ in our tests, though most such metals had no gap in HSE06 either.", "r²SCAN can give a metal moments that are too large, or that the real one lacks, and can choose the wrong order."], "values": {"plasma_frequency_eV": 3.25, "rms_fermi_velocity_1e5_m_per_s": 4.37, "resistivity_times_mean_free_path_1e-16_ohm_m2": 23.4, "lowest_plasma_frequency_eV": 2.39, "highest_plasma_frequency_eV": 3.99, "resistivity_times_mean_free_path_along_best_axis_1e-16_ohm_m2": 19.2, "resistivity_times_mean_free_path_along_worst_axis_1e-16_ohm_m2": 37.2}, "structure": {"cell": {"a": 7.906, "b": 10.501, "c": 3.793}, "sites": [["Mn", "2a", 0, 0, 0], ["Sn", "4f", 0.25, 0.25, 0.5], ["S", "4h", 0.218, 0, 0.5], ["S", "4i", 0, 0.2473, 0]], "relaxed_in": "r²SCAN", "starting_structure": "a calculated one from the Alexandria database"}, "ground_state": {"method": "r²SCAN", "program": "dft", "energy_above_hull_meV_per_atom": 125, "magnetic_order": "antiferromagnetic"}, "notes_on_the_results": {"notes": ["The plasma frequency is 3.99 eV along b, 3.18 along c and 2.39 along a, with a root mean square of 3.25. On their own k-mesh, these sums have 0.48 states per eV and atom at the Fermi level.", "The resistivity times λ is 19.2 × 10⁻¹⁶ Ω m² along b, 20.3 along c and 37.2 along a, with a harmonic mean of 23.4."]}, "run_times": {"this_property": ["r²SCAN single point with band energies, 12 runs (14 atoms, 320 k-points, spin-polarised): from 20 s (bands at 50 k-points) to 61 s (bands at 672 k-points) on 16 vCPUs (AMD EPYC), summing to 8.2 min.", "BoltzTraP2, band interpolation and Boltzmann transport, 5 runs (14 atoms, 12 bands): from 5 s (50 irreducible k-points) to 25 s (2,016 irreducible k-points) on 4 vCPUs (Intel Xeon), summing to 50 s.", "Together these used 2.2 vCPU-hours."]}}